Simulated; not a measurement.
{"formula": "Mg3Pd3In2", "space_group": "Immm", "property": "electric field gradients and quadrupole couplings", "method": {"name": "r²SCAN", "program": "our DFT code", "known_error": "In our tests on 74 crystals, 83 quadrupole couplings of various elements lay typically 10% from the measured ones, and within 25% four times in five, though small ones can be far off."}, "notes": ["The gradients are for atoms at rest. Vzz is the tensor's principal value of largest size. A coupling is the size of eQVzz/h, for the isotope's tabulated quadrupole moment Q (Stone, IAEA, INDC(NDS)-0833, 2021). A site's number counts its element's sites in the structure's order.", "Spin–orbit coupling is left out, which can move the gradients at and beside In. In our tests it moved some heavy elements' by next to nothing, and Bi's in Bi₂Se₃ by over half."], "caution": "Some of these results are doubtful; see the notes after them.", "values": {"sites": {"Mg1": {"Vzz_1e21_V_per_m2": 0.19, "asymmetry": 0.63, "isotope": "25Mg", "quadrupole_coupling_size_MHz": 0.91, "highest_NQR_line_MHz": 0.256}, "Mg2": {"Vzz_1e21_V_per_m2": 1.53, "asymmetry": 0.51, "isotope": "25Mg", "quadrupole_coupling_size_MHz": 7.36, "highest_NQR_line_MHz": 2.11}, "Pd1": {"Vzz_1e21_V_per_m2": 1.0, "asymmetry": 0.21, "isotope": "105Pd", "quadrupole_coupling_size_MHz": 16.0, "highest_NQR_line_MHz": 4.76}, "Pd2": {"Vzz_1e21_V_per_m2": -2.24, "asymmetry": 0.8, "isotope": "105Pd", "quadrupole_coupling_size_MHz": 35.7, "highest_NQR_line_MHz": 9.76}, "In": {"Vzz_1e21_V_per_m2": -8.44, "asymmetry": 0.42, "Vzz_axis": "along c", "isotope": "115In", "quadrupole_coupling_size_MHz": 158, "highest_NQR_line_MHz": 25.9}}}, "structure": {"cell": {"a": 3.051, "b": 4.531, "c": 21.526}, "sites": [["Mg", "2a", 0, 0, 0], ["Mg", "4j", 0.5, 0, 0.3943], ["Pd", "2c", 0.5, 0.5, 0], ["Pd", "4j", 0.5, 0, 0.104], ["In", "4i", 0, 0, 0.2131]], "relaxed_in": "r²SCAN", "starting_structure": "a calculated one from the Alexandria database"}, "ground_state": {"method": "r²SCAN", "program": "our DFT code", "energy_above_hull_meV_per_atom": 42, "magnetic_order": "none"}, "notes_on_the_results": {"notes": ["By Löwdin's projections, In's p orbital along the axis of Vzz holds 0.85 electrons, and the two across it 0.67 each on average. These counts move charge from anions to cations, so they compare only between sites with like neighbours, and to about 0.03 electron. In our tests an imbalance of under 0.2 electron followed the gradient poorly.", "The gradient at Pd1 and Pd2 is what is left of large parts that cancel. In our repeats of gradients over 0.3 × 10²¹ V/m² that passed our other checks, our DFT code's and VASP's sizes differed by over a quarter at 3 of 36 sites of Pd and 12 of 55 of Pt.", "At Mg1, Mg2, Pd1 and Pd2, a coarser mesh of k-points may change the gradient by up to a quarter, or by 0.04 × 10²¹ V/m² where it is small.", "Where the asymmetry is near 1, Vzz's sign and axis say little."]}, "run_times": {"this_property": ["Our DFT code, r²SCAN single point with electric field gradients, 2 runs (8 atoms): 14 s (1,323 k-points) and 22 s (3,240 k-points) on 16 vCPUs (AMD EPYC).", "Our DFT code, r²SCAN single point (8 atoms, 720 k-points): 46 s on 4 vCPUs (Intel Xeon).", "Together these used 13 vCPU-minutes."]}}